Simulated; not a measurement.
{"formula": "ZrCoBi", "space_group": "F-43m", "property": "point defect", "of": {"defect": "Sb on Bi's site"}, "method": {"name": "DD-RSH-CAM supercell at one k-point, with the atoms held where r²SCAN left them after a search in PBEsol, and corrected for its size", "program": "VASP 6.6.1, with our DFT code for the band gap and the permittivities, and pydefect 0.10.1 for the correction", "known_error": "This sort of defect wasn't checked systematically, but donors' levels deeper than 0.1 eV were 0.4 eV from measured ones on average, and anion vacancies' 0.2 eV."}, "notes": ["An electron that might trap itself beside it wasn't sought. Only the nearest neighbours are listed, so longer bonds may be left out."], "caution": "The crystal's structure or ground state is in some doubt; see the notes after the results.", "values": {"host_band_gap_eV": 0.97, "stable_charges": [0], "transition_levels": []}, "structure": {"cell": {"a": 6.184}, "sites": [["Zr", "4a", 0, 0, 0], ["Co", "4c", 0.25, 0.25, 0.25], ["Bi", "4b", 0.5, 0.5, 0.5]], "relaxed_in": "r²SCAN", "starting_structure": "a calculated one from the Materials Project"}, "ground_state": {"method": "r²SCAN", "program": "our DFT code", "energy_above_hull_meV_per_atom": 0, "magnetic_order": "none"}, "notes_on_the_results": {"notes": ["Charges from +2 to −2 were calculated, in a supercell of 48 atoms whose images lie 10.7 Å apart. There, at one mean-value k-point, away from Γ, VASP relaxed 13 defect structures with PBEsol, and then, with r²SCAN, the best at each charge that the defect held. A relaxation stops, often at its first step in the second functional, once it is predicted to gain under 4 meV more in the first or 8 meV in the second, and that gain is counted. One that runs out of steps may have up to 50 meV left. The size correction (after Kumagai and Oba) uses a static permittivity of 28.", "VASP then ran DD-RSH-CAM on one of the defect's structures and on the perfect cell, with the atoms held. Those are the states that were stable in r²SCAN or might become so, and the hybrid hasn't tested any other charge. The valence-band top is the perfect cell's highest level, moved by r²SCAN's step from its k-point to the true top, and the gap of 1.0 eV is DD-RSH-CAM's by our DFT code. These values leave out spin–orbit coupling, which narrows the ground state's gap by 0.03 eV. DD-RSH-CAM's share of exact exchange falls from 100% at short range to 5% at long range, which is the inverse of the crystal's electronic permittivity, and is half way between at 0.3 Å. Where a band edge is made of d levels whose shell isn't full, DD-RSH-CAM's gap can be far too wide: by 1 to 3 eV in the monoxides from MnO to NiO (Liu et al., 2020, J. Phys.: Condens. Matter 32, 015502). In our tests it is 0.7 eV too wide in TiO₂, whose shell is empty, and in LiCoO₂, whose cobalt has no moment, it is 6.5 eV where HSE06 gives 4.2.", "The defect is neutral at every Fermi level, with no level found in the gap. No positive state was found to be stable in the gap. No negative state was found to be stable in the gap.", "Counting from the valence-band top, the study from r²SCAN's energies, in HSE06's gap of 1.3 eV, has no level in the gap.", "At a charge of 0, it has 4 Co at 2.62 Å and 6 Zr at 3.06 Å, where Bi had 4 Co at 2.68 Å and 6 Zr at 3.09 Å.", "The remaining notes are on the crystal's structure and ground state.", "Spin–orbit coupling narrows the gap in r²SCAN little, if at all. In our tests on such compounds of Pb, Bi or Po, that gap was typically 20 to 30% narrower than HSE06's, which may itself be too wide."]}, "run_times": {"this_property": ["Our DFT code, r²SCAN DFPT permittivity and Born charges with their ground state (3 atoms, 6×6×6 k-mesh, further k-points of its own for the field's response): 10 s on 4 vCPUs (AMD EPYC).", "Our DFT code, RPA@r²SCAN dielectric matrix at one q-point with its ground state (3 atoms, 2×2×2 k-mesh, 531 empty bands, 150 eV screening cutoff): 4 s on 4 vCPUs (AMD EPYC).", "Our DFT code, DD-RSH-CAM single point (3 atoms, 6×6×6 k-mesh): 15 s on 16 vCPUs (AMD EPYC).", "Our DFT code, DD-RSH-CAM's screened stand-in single point with band energies (3 atoms, 6×6×6 k-mesh, bands at 2 k-points): 25 s on 16 vCPUs (AMD EPYC).", "Our DFT code, r²SCAN single point (3 atoms, 6×6×6 k-mesh): 4 s on 4 vCPUs (AMD EPYC).", "Our DFT code, HSE06 single point with band energies (3 atoms, 6×6×6 k-mesh, bands at 2 k-points): 18 s on 16 vCPUs (AMD EPYC).", "Our DFT code, r²SCAN single point with band energies (3 atoms, 7×7×7 k-mesh, bands at 4 k-points): 5 s on 4 vCPUs (AMD EPYC).", "Our DFT code, r²SCAN DFPT Γ-point phonons, permittivity and Born charges with their ground state (3 atoms, 6×6×6 k-mesh, further k-points of its own for the field's response): 10 s on 4 vCPUs (AMD EPYC).", "pydefect, finite-size charge corrections, 12 runs: 2 to 3 s each on 4 vCPUs (Intel Xeon), summing to 28 s.", "Its runs, timed or not, include those on the perfect crystal, and the semilocal search for the defect's structures."]}}